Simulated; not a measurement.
{"series": "Ions by the loss of Me from SiMeₙ(NEt2), in the gas", "what_changes": "the number of Me ligands, n", "about": "These values are gathered from the members' own records, and the series may have further members that aren't given here. A pair of members is compared in the methods that have both. The methods disagree on it if two put it in opposite orders, each by more than any stated margin, and it's otherwise too close to tell if one is within that margin. Signs are counted likewise. A percentage is null where the mean size is within the margin. Agreement between methods doesn't show that they're right.", "quantities": [{"quantity": "the threshold at 0 K of dissociative attachment, with the electron on what is lost, in eV", "methods_and_checks": ["A threshold is the least energy that an electron has to bring for the parts at rest, with no barrier or resonance calculated, and a negative one means that the step gives out energy. Single points in PySCF, in a triple-zeta basis with diffuse functions (quadruple zeta for CCSD(T)), on ωB97X-D3(BJ) structures, with a shared spin–orbit shift and, unless the value is vertical, zero-point energy. A member may never have been made. Each ion has the lowest form that any start reached. Other isomers weren't searched for, and may lie lower. Thresholds of attachment aren't checked against measurements."], "members": [{"member": "e⁻ + SiMe(NEt2) → Si(NEt2) + CH3⁻", "ωB97M-V": 3.11, "PBE0-D3(BJ)": 3.05, "r²SCAN-D4": 2.94, "B2GP-PLYP-D3(BJ)": 3.04, "CCSD(T)": 3.02}, {"member": "e⁻ + SiMe2(NEt2) → SiMe(NEt2) + CH3⁻", "ωB97M-V": 1.9, "PBE0-D3(BJ)": 2.24, "r²SCAN-D4": 2.25, "B2GP-PLYP-D3(BJ)": 2.06, "CCSD(T)": 1.93}, {"member": "e⁻ + SiMe3(NEt2) → SiMe2(NEt2) + CH3⁻", "ωB97M-V": 3.9, "PBE0-D3(BJ)": 3.78, "r²SCAN-D4": 3.65, "B2GP-PLYP-D3(BJ)": 3.82, "CCSD(T)": 3.8}], "agreement": {"margin": 0.05, "all methods": {"on_each_member's_sign": {"agree": 3, "disagree": 0}, "on_each_pair's_order": {"agree": 3, "disagree": 0}}, "PBE0-D3(BJ) against ωB97M-V": {"on_each_member's_sign": {"agree": 3, "disagree": 0}, "on_each_pair's_order": {"agree": 3, "disagree": 0}, "mean_difference": 0.0533, "mean_absolute_difference_as_percent_of_the_mean_size": 5.8, "mean_absolute_difference_in_changes_between_members_as_percent_of_their_mean_size": 23.0}, "r²SCAN-D4 against ωB97M-V": {"on_each_member's_sign": {"agree": 3, "disagree": 0}, "on_each_pair's_order": {"agree": 3, "disagree": 0}, "mean_difference": -0.0233, "mean_absolute_difference_as_percent_of_the_mean_size": 8.6, "mean_absolute_difference_in_changes_between_members_as_percent_of_their_mean_size": 30.0}, "B2GP-PLYP-D3(BJ) against ωB97M-V": {"on_each_member's_sign": {"agree": 3, "disagree": 0}, "on_each_pair's_order": {"agree": 3, "disagree": 0}, "mean_difference": 0.00333, "mean_absolute_difference_as_percent_of_the_mean_size": 3.5, "mean_absolute_difference_in_changes_between_members_as_percent_of_their_mean_size": 12.0}, "CCSD(T) against ωB97M-V": {"on_each_member's_sign": {"agree": 3, "disagree": 0}, "on_each_pair's_order": {"agree": 3, "disagree": 0}, "mean_difference": -0.0533, "mean_absolute_difference_as_percent_of_the_mean_size": 2.5, "mean_absolute_difference_in_changes_between_members_as_percent_of_their_mean_size": 6.5}}}, {"quantity": "the threshold at 0 K of dissociative ionisation, in eV", "methods_and_checks": ["A threshold is the least energy that an electron has to bring for the parts at rest, with no barrier or resonance calculated, and a negative one means that the step gives out energy. Single points in PySCF, in a triple-zeta basis with diffuse functions (quadruple zeta for CCSD(T)), on ωB97X-D3(BJ) structures, with a shared spin–orbit shift and, unless the value is vertical, zero-point energy. A member may never have been made. Each ion has the lowest form that any start reached. Other isomers weren't searched for, and may lie lower. The check that follows covers only the members that are marked as within it. On 16 measured thresholds of dissociative ionisation (of halomethanes, three hydrides and three carbonyls), ωB97M-V is off by a mean of 0.25 eV (2.1%), which passes the limit of 3% that was set beforehand, as do its trends."], "members": [{"member": "e⁻ + SiMe(NEt2) → Si(NEt2)⁺ + CH3 + 2 e⁻", "ωB97M-V": 9.05, "PBE0-D3(BJ)": 9.1, "r²SCAN-D4": 9.0, "B2GP-PLYP-D3(BJ)": 9.04, "CCSD(T)": 9.18}, {"member": "e⁻ + SiMe2(NEt2) → SiMe(NEt2)⁺ + CH3 + 2 e⁻", "ωB97M-V": 9.38, "PBE0-D3(BJ)": 9.37, "r²SCAN-D4": 9.21, "B2GP-PLYP-D3(BJ)": 9.3, "CCSD(T)": 9.45}, {"member": "e⁻ + SiMe3(NEt2) → SiMe2(NEt2)⁺ + CH3 + 2 e⁻", "ωB97M-V": 9.14, "PBE0-D3(BJ)": 9.06, "r²SCAN-D4": 8.92, "B2GP-PLYP-D3(BJ)": 9.01, "CCSD(T)": 9.17}], "agreement": {"margin": 0.05, "all methods": {"on_each_member's_sign": {"agree": 3, "disagree": 0}, "on_each_pair's_order": {"agree": 2, "disagree": 1}}, "PBE0-D3(BJ) against ωB97M-V": {"on_each_member's_sign": {"agree": 3, "disagree": 0}, "on_each_pair's_order": {"agree": 2, "disagree": 0, "too_close_to_tell": 1}, "mean_difference": -0.0133, "mean_absolute_difference_as_percent_of_the_mean_size": 0.5, "mean_absolute_difference_in_changes_between_members_as_percent_of_their_mean_size": 39.4}, "r²SCAN-D4 against ωB97M-V": {"on_each_member's_sign": {"agree": 3, "disagree": 0}, "on_each_pair's_order": {"agree": 2, "disagree": 1}, "mean_difference": -0.147, "mean_absolute_difference_as_percent_of_the_mean_size": 1.6, "mean_absolute_difference_in_changes_between_members_as_percent_of_their_mean_size": 51.5}, "B2GP-PLYP-D3(BJ) against ωB97M-V": {"on_each_member's_sign": {"agree": 3, "disagree": 0}, "on_each_pair's_order": {"agree": 2, "disagree": 0, "too_close_to_tell": 1}, "mean_difference": -0.0733, "mean_absolute_difference_as_percent_of_the_mean_size": 0.8, "mean_absolute_difference_in_changes_between_members_as_percent_of_their_mean_size": 36.4}, "CCSD(T) against ωB97M-V": {"on_each_member's_sign": {"agree": 3, "disagree": 0}, "on_each_pair's_order": {"agree": 2, "disagree": 0, "too_close_to_tell": 1}, "mean_difference": 0.0767, "mean_absolute_difference_as_percent_of_the_mean_size": 0.8, "mean_absolute_difference_in_changes_between_members_as_percent_of_their_mean_size": 30.3}}}, {"quantity": "the threshold at 0 K of dissociative attachment, with the electron on what remains, in eV", "methods_and_checks": ["A threshold is the least energy that an electron has to bring for the parts at rest, with no barrier or resonance calculated, and a negative one means that the step gives out energy. Single points in PySCF, in a triple-zeta basis with diffuse functions (quadruple zeta for CCSD(T)), on ωB97X-D3(BJ) structures, with a shared spin–orbit shift and, unless the value is vertical, zero-point energy. A member may never have been made. Each ion has the lowest form that any start reached. Other isomers weren't searched for, and may lie lower. Thresholds of attachment aren't checked against measurements."], "members": [{"member": "e⁻ + SiMe(NEt2) → Si(NEt2)⁻ + CH3", "note": "The singlet of Si(NEt2)⁻ lies too close to its triplet to be sure of its spin.", "ωB97M-V": 3.09, "PBE0-D3(BJ)": 2.73, "r²SCAN-D4": 2.51, "B2GP-PLYP-D3(BJ)": 2.91, "CCSD(T)": 2.92}, {"member": "e⁻ + SiMe3(NEt2) → SiMe2(NEt2)⁻ + CH3", "ωB97M-V": 3.01, "PBE0-D3(BJ)": 2.97, "r²SCAN-D4": 2.83, "B2GP-PLYP-D3(BJ)": 2.99, "CCSD(T)": 2.93}], "agreement": {"margin": 0.05, "all methods": {"on_each_member's_sign": {"agree": 2, "disagree": 0}, "on_each_pair's_order": {"agree": 0, "disagree": 1}}, "PBE0-D3(BJ) against ωB97M-V": {"on_each_member's_sign": {"agree": 2, "disagree": 0}, "on_each_pair's_order": {"agree": 0, "disagree": 1}, "mean_difference": -0.2, "mean_absolute_difference_as_percent_of_the_mean_size": 6.6, "mean_absolute_difference_in_changes_between_members_as_percent_of_their_mean_size": 400.0}, "r²SCAN-D4 against ωB97M-V": {"on_each_member's_sign": {"agree": 2, "disagree": 0}, "on_each_pair's_order": {"agree": 0, "disagree": 1}, "mean_difference": -0.38, "mean_absolute_difference_as_percent_of_the_mean_size": 12.5, "mean_absolute_difference_in_changes_between_members_as_percent_of_their_mean_size": 500.0}, "B2GP-PLYP-D3(BJ) against ωB97M-V": {"on_each_member's_sign": {"agree": 2, "disagree": 0}, "on_each_pair's_order": {"agree": 0, "disagree": 1}, "mean_difference": -0.1, "mean_absolute_difference_as_percent_of_the_mean_size": 3.3, "mean_absolute_difference_in_changes_between_members_as_percent_of_their_mean_size": 200.0}, "CCSD(T) against ωB97M-V": {"on_each_member's_sign": {"agree": 2, "disagree": 0}, "on_each_pair's_order": {"agree": 0, "disagree": 0, "too_close_to_tell": 1}, "mean_difference": -0.125, "mean_absolute_difference_as_percent_of_the_mean_size": 4.1, "mean_absolute_difference_in_changes_between_members_as_percent_of_their_mean_size": 112.5}}}]}